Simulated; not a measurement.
{"material": "amorphous SiO₂/largely crystalline HfO₂ with an oxide layer of 75% Ba and 25% La", "family": "dipole layers between amorphous silica and largely crystalline hafnia", "design": {"dopant": "Ba", "codopant": "La", "share": 25}, "added_cations_1e14_per_cm2": {"Ba": 5.44, "La": 1.81}, "method": "Learned potentials made this structure. NEP89 quenched the two films, and PET-MAD relaxed them, and then, with every mass set to 25 u, melted the middle of the stack at 5000 K, held it at 3200 K for 4.5 ps, cooled it to 1400 K in 9 ps and then to 100 K, and relaxed it. r²SCAN at 500 eV (PAW, Γ point, dipole correction) then relaxed it for up to 12 steps, towards 0.12 eV/Å. Atoms tagged 0 stayed where the potentials put them, and those tagged 2 moved as one body. The undoped stacks' and crystalline oxides' values were calculated beforehand in the DFT code, with the same PAW files. A threshold shift is the vacuum step of a blank, which is the same stack with a layer of HfO₂, less this stack's.", "check_against_measurements": "This method missed its check: for six elements, differences between mean shifts were 0.32 V off, where 0.25 was allowed and predicting no change gives 0.44. That supports a large change's direction, and not its size. The other quantities are unchecked. No measured shift was compared for Ba.", "limits": "There is no silicon channel, gate metal or fixed charge, and the layer was put at the interface by hand. The potentials have no explicit long-range electrostatics. PET-MAD's energies favour large dipoles more than r²SCAN's do, so it probably exaggerates differences between layers. The slab's free faces can set its gap. The melt's height is fixed by an assumed volume for each oxide, which the added thickness mostly repeats.", "note": "This is one small glass. Its step scatters from glass to glass by 0.6 to 1.2 V, depending on the layer, so only the mean of many is a prediction. A state's shares are as the DFT code divides it among the atoms, and another division would give other shares.", "zero_of_the_shifts": "The blank only adds HfO₂ to HfO₂, which should shift nothing, yet its vacuum step lies 0.26 ± 0.05 V from that of the stack with no layer, for an unknown cause. So the zero of these shifts is unsure by about that much, and those from the blank were mostly more negative than the measured ones.", "threshold_shift_of_all_cells_V": {"mean": -1.266, "standard_error": 0.076, "cells": 128, "mean_from_the_stack_with_no_layer": -1.001}, "r2SCAN": {"vacuum_step_hafnia_less_silica_eV": -0.351, "slab_gap_eV": 4.231, "highest_filled_state_shares": {"O": 0.94, "Si": 0.0, "Hf": 0.04, "Ba": 0.0, "La": 0.01}, "lowest_empty_state_shares": {"O": 0.63, "Si": 0.11, "Hf": 0.06, "Ba": 0.14, "La": 0.07}, "threshold_shift_V": -1.237, "largest_force_left_eV_per_angstrom": 0.433, "dopants": {"Ba": {"effective_coordination_number": 5.95, "oxygen_bond_angstrom": 2.705, "share_of_its_oxygens_on_Si": 0.62, "share_of_its_oxygens_on_Hf": 0.52}, "La": {"effective_coordination_number": 5.66, "oxygen_bond_angstrom": 2.457, "share_of_its_oxygens_on_Si": 0.15, "share_of_its_oxygens_on_Hf": 0.85}}, "Si_O_Si_bridges": 41, "oxygens_on_one_Si": 14, "O_O_bonds": 0}, "structure_from_the_learned_potentials": {"cell_angstrom": [10.5, 10.5, 30.0], "elements": "O Si O O Si O O O O O O O Si Si O O Si Si O O Si O O O O O O Si Si O Si Si O Si Si Si O Si O O O Si Si O O O O O Si Si O O Si Si O O O O O O Si O O O O Si O O O O Si O O O O Hf O O Hf O O O O O O O Hf O O O O O O Hf O O O O Hf O O O Hf Hf O O Hf Hf O O O O O O O O Hf O Hf O Hf Hf O Hf O Hf O Hf O Hf Hf O Hf O O Hf O Hf Hf O O Hf O Hf Ba O Ba La O Ba Ba O O La O O Ba O O O Ba", "tags": "11101010001001110000010010011111101100010101111100010010000101001011001012222211221111222121212211221211112221111112122212222121211121212221121111111111111111111", "positions_angstrom": [[4.279, 5.506, 10.483], [8.099, 1.899, 14.033], [0.017, 1.977, 10.913], [10.174, 3.996, 5.452], [5.359, 2.76, 11.314], [6.128, 1.006, 5.93], [5.928, 1.412, 10.609], [4.032, 7.667, 8.554], [0.287, 7.834, 7.768], [8.171, 8.088, 8.118], [0.407, 8.351, 12.448], [9.475, 1.37, 5.844], [5.433, 10.312, 6.825], [3.404, 4.297, 9.78], [9.761, 8.403, 10.095], [8.261, 2.128, 12.36], [9.619, 8.668, 8.518], [2.504, 10.096, 7.086], [2.319, 4.42, 5.831], [2.261, 8.677, 6.284], [0.765, 8.012, 6.224], [6.746, 6.647, 10.149], [1.303, 0.606, 6.713], [10.314, 9.224, 5.613], [9.202, 10.299, 11.676], [5.412, 8.695, 6.507], [7.575, 3.194, 5.754], [5.832, 5.661, 11.068], [2.12, 8.245, 12.401], [4.13, 2.937, 10.264], [7.293, 6.994, 13.435], [8.989, 1.327, 11.144], [9.959, 4.328, 10.127], [4.936, 7.294, 7.25], [4.734, 2.681, 17.817], [0.505, 3.597, 11.097], [6.409, 2.52, 8.057], [6.594, 1.3, 9.118], [6.242, 6.45, 7.697], [1.916, 3.938, 10.307], [8.523, 5.543, 8.676], [9.532, 8.712, 11.674], [10.264, 0.127, 6.497], [8.155, 1.287, 9.725], [0.601, 3.975, 12.606], [9.431, 2.547, 14.808], [1.683, 7.894, 16.778], [2.74, 9.649, 12.87], [9.132, 2.937, 6.161], [0.816, 5.0, 6.085], [6.099, 10.469, 8.308], [2.375, 8.048, 10.738], [6.217, 2.586, 6.432], [9.75, 4.507, 8.55], [2.439, 7.008, 13.361], [9.269, 3.171, 7.765], [0.504, 5.069, 7.683], [4.152, 6.164, 6.373], [0.719, 6.55, 5.52], [4.422, 9.607, 10.451], [3.755, 4.588, 6.604], [8.111, 5.942, 14.321], [2.544, 9.824, 8.678], [3.454, 4.271, 8.167], [8.367, 7.79, 12.355], [7.463, 6.754, 8.69], [4.705, 2.33, 12.723], [6.059, 6.32, 12.522], [3.888, 0.28, 6.684], [4.923, 3.544, 6.105], [3.409, 8.714, 9.644], [9.679, 10.195, 7.96], [4.768, 0.326, 14.955], [2.804, 2.498, 22.528], [0.079, 2.49, 22.722], [4.209, 7.739, 23.018], [2.837, 0.741, 24.478], [8.088, 0.742, 24.479], [4.668, 2.202, 14.783], [1.18, 9.929, 19.256], [0.072, 5.986, 22.727], [8.082, 4.241, 24.493], [6.694, 0.758, 20.717], [3.941, 4.251, 20.969], [2.61, 2.455, 15.148], [1.534, 4.615, 20.028], [9.455, 4.237, 23.018], [2.832, 4.238, 24.488], [0.398, 0.735, 24.537], [3.893, 6.213, 18.672], [2.796, 5.984, 22.53], [6.674, 7.712, 20.542], [8.046, 5.984, 22.532], [7.845, 6.063, 20.231], [8.055, 2.5, 22.532], [0.079, 9.485, 22.719], [6.436, 9.525, 18.821], [4.056, 7.742, 20.894], [1.546, 2.489, 24.11], [8.085, 7.737, 24.483], [9.205, 7.78, 20.784], [5.644, 7.744, 24.547], [5.333, 7.64, 18.844], [10.186, 0.739, 18.94], [8.88, 2.5, 18.766], [9.272, 4.106, 20.868], [4.208, 4.241, 23.017], [6.797, 2.492, 24.115], [5.325, 9.489, 22.726], [4.536, 1.075, 17.468], [9.283, 0.606, 20.819], [9.36, 5.715, 18.746], [6.826, 6.398, 18.365], [0.891, 2.197, 19.711], [6.773, 4.399, 20.459], [0.394, 7.738, 24.542], [0.682, 2.464, 15.826], [5.648, 0.741, 24.54], [9.46, 7.735, 23.015], [5.641, 4.241, 24.546], [7.903, 9.406, 20.391], [4.214, 0.742, 23.014], [2.833, 7.737, 24.485], [6.792, 5.99, 24.118], [5.33, 2.493, 22.725], [7.626, 2.661, 20.433], [5.322, 5.992, 22.731], [2.586, 9.239, 20.466], [2.803, 9.488, 22.529], [2.98, 5.985, 20.397], [10.358, 3.992, 19.115], [6.76, 2.69, 14.597], [1.545, 9.485, 24.11], [1.59, 7.504, 20.232], [8.055, 9.488, 22.53], [2.665, 2.778, 20.406], [0.391, 4.236, 24.544], [9.465, 0.737, 23.012], [6.795, 9.489, 24.112], [3.681, 0.845, 20.753], [9.02, 9.586, 18.596], [1.541, 5.985, 24.114], [4.809, 8.165, 16.877], [5.222, 0.486, 19.381], [7.082, 9.573, 16.219], [0.477, 0.942, 16.988], [7.646, 4.538, 16.509], [3.104, 9.721, 16.614], [6.29, 4.08, 11.208], [3.469, 6.146, 16.082], [0.158, 5.983, 13.88], [5.984, 2.431, 18.864], [7.911, 0.345, 14.276], [0.115, 7.774, 18.5], [5.022, 3.528, 16.476], [3.856, 9.424, 18.953], [5.651, 9.81, 12.664], [0.37, 3.966, 17.038], [6.549, 8.097, 14.292], [3.396, 3.072, 18.586], [2.51, 0.889, 11.126]]}, "structure_after_r2SCAN": {"cell_angstrom": [10.5, 10.5, 30.0], "elements": "O Si O O Si O O O O O O O Si Si O O Si Si O O Si O O O O O O Si Si O Si Si O Si Si Si O Si O O O Si Si O O O O O Si Si O O Si Si O O O O O O Si O O O O Si O O O O Si O O O O Hf O O Hf O O O O O O O Hf O O O O O O Hf O O O O Hf O O O Hf Hf O O Hf Hf O O O O O O O O Hf O Hf O Hf Hf O Hf O Hf O Hf O Hf Hf O Hf O O Hf O Hf Hf O O Hf O Hf Ba O Ba La O Ba Ba O O La O O Ba O O O Ba", "tags": "11101010001001110000010010011111101100010101111100010010000101001011001012222211221111222121212211221211112221111112122212222121211121212221121111111111111111111", "positions_angstrom": [[4.315, 5.452, 10.473], [8.123, 1.802, 13.714], [0.124, 1.976, 10.808], [10.174, 3.996, 5.452], [5.396, 2.831, 11.095], [6.128, 1.006, 5.93], [5.961, 1.395, 10.608], [4.032, 7.667, 8.554], [0.287, 7.834, 7.768], [8.171, 8.088, 8.118], [0.36, 8.143, 12.446], [9.475, 1.37, 5.844], [5.433, 10.312, 6.825], [3.409, 4.263, 9.77], [9.787, 8.308, 10.063], [8.306, 2.138, 12.092], [9.619, 8.668, 8.518], [2.504, 10.096, 7.086], [2.319, 4.42, 5.831], [2.261, 8.677, 6.284], [0.765, 8.012, 6.224], [6.725, 6.735, 10.133], [1.303, 0.606, 6.713], [10.314, 9.224, 5.613], [9.418, 10.287, 11.531], [5.412, 8.695, 6.507], [7.575, 3.194, 5.754], [5.892, 5.591, 10.936], [2.06, 8.086, 12.315], [4.153, 2.856, 10.053], [7.421, 6.848, 13.261], [9.112, 1.295, 10.971], [10.035, 4.337, 10.131], [4.936, 7.294, 7.25], [4.763, 3.087, 17.094], [0.542, 3.595, 11.163], [6.409, 2.52, 8.057], [6.594, 1.3, 9.118], [6.242, 6.45, 7.697], [1.984, 4.003, 10.466], [8.523, 5.543, 8.676], [9.577, 8.667, 11.62], [10.264, 0.127, 6.497], [8.18, 1.203, 9.621], [0.615, 3.771, 12.744], [9.397, 2.426, 14.503], [1.523, 8.11, 15.987], [2.572, 9.407, 13.087], [9.132, 2.937, 6.161], [0.816, 5.0, 6.085], [6.099, 10.469, 8.308], [2.296, 8.08, 10.669], [6.217, 2.586, 6.432], [9.75, 4.507, 8.55], [2.538, 6.738, 13.025], [9.269, 3.171, 7.765], [0.504, 5.069, 7.683], [4.152, 6.164, 6.373], [0.719, 6.55, 5.52], [4.345, 9.614, 10.508], [3.755, 4.588, 6.604], [8.432, 5.888, 14.009], [2.544, 9.824, 8.678], [3.454, 4.271, 8.167], [8.254, 7.907, 12.216], [7.463, 6.754, 8.69], [4.708, 2.756, 12.517], [6.189, 6.043, 12.451], [3.888, 0.28, 6.684], [4.923, 3.544, 6.105], [3.371, 8.744, 9.626], [9.679, 10.195, 7.96], [4.84, 0.263, 14.137], [2.804, 2.878, 21.793], [0.078, 2.869, 21.988], [4.208, 8.119, 22.283], [2.836, 1.12, 23.744], [8.088, 1.121, 23.744], [4.758, 2.14, 14.443], [1.015, 10.263, 18.784], [0.072, 6.366, 21.992], [8.082, 4.62, 23.759], [6.604, 1.171, 19.969], [3.944, 4.586, 20.229], [2.624, 2.086, 14.431], [1.582, 4.953, 19.241], [9.455, 4.616, 22.283], [2.832, 4.618, 23.754], [0.397, 1.114, 23.803], [3.967, 6.49, 17.945], [2.795, 6.363, 21.796], [6.67, 8.075, 19.879], [8.045, 6.364, 21.798], [7.861, 6.457, 19.49], [8.055, 2.88, 21.798], [0.078, 9.864, 21.984], [6.332, 9.907, 18.202], [4.076, 8.113, 20.13], [1.546, 2.868, 23.375], [8.085, 8.117, 23.748], [9.197, 8.159, 20.044], [5.643, 8.124, 23.813], [5.274, 8.01, 18.204], [10.158, 1.098, 18.244], [8.878, 2.87, 18.008], [9.319, 4.469, 20.127], [4.208, 4.62, 22.283], [6.797, 2.872, 23.38], [5.324, 9.868, 21.991], [4.73, 1.501, 16.516], [9.19, 1.05, 20.097], [9.391, 6.043, 17.955], [6.853, 6.871, 17.66], [0.858, 2.543, 19.028], [6.829, 4.772, 19.688], [0.393, 8.117, 23.808], [0.764, 2.557, 15.115], [5.648, 1.12, 23.806], [9.46, 8.115, 22.28], [5.641, 4.62, 23.812], [7.835, 9.797, 19.694], [4.214, 1.122, 22.279], [2.833, 8.117, 23.75], [6.792, 6.369, 23.383], [5.329, 2.873, 21.99], [7.648, 3.004, 19.714], [5.321, 6.372, 21.997], [2.582, 9.611, 19.74], [2.802, 9.867, 21.795], [3.01, 6.323, 19.641], [10.397, 4.336, 18.386], [6.807, 2.541, 14.337], [1.544, 9.864, 23.375], [1.642, 7.835, 19.447], [8.054, 9.867, 21.796], [2.632, 3.115, 19.73], [0.39, 4.616, 23.809], [9.465, 1.116, 22.278], [6.795, 9.869, 23.377], [3.692, 1.208, 20.066], [8.936, 9.974, 17.901], [1.541, 6.364, 23.379], [4.805, 8.564, 16.272], [5.144, 0.914, 18.603], [7.193, 9.575, 15.824], [0.63, 1.098, 16.372], [7.676, 4.513, 16.102], [2.947, 9.894, 15.656], [6.419, 4.049, 10.791], [4.214, 6.491, 15.082], [0.461, 6.043, 14.303], [6.038, 2.857, 18.078], [7.988, 0.226, 13.816], [0.083, 8.156, 17.834], [4.929, 3.985, 15.779], [3.745, 9.905, 18.181], [6.086, 9.602, 12.269], [0.494, 4.111, 16.305], [6.514, 7.762, 14.192], [3.407, 3.149, 17.914], [2.649, 0.969, 11.686]]}, "run_times": ["melt and quench of 2 cells with the learned potential PET-MAD, 64 runs (161 atoms): 2,527 to 5,559 s each on 4 vCPUs (AMD EPYC, Intel Xeon).", "r²SCAN relaxation, 128 runs (161 atoms): 138 to 1,475 s each on 16 vCPUs (AMD EPYC, Intel Xeon).", "HSE06 single point, 4 runs (161 atoms): 414 to 770 s each on 16 vCPUs (AMD EPYC, Intel Xeon)."]}